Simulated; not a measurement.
{"guest": "C", "face": "Ti(0001)", "about": "C in place of Ti, from the face inwards. That bears on whether it gathers at the face of a growing film of Ti, or is buried in it.", "method": "Plane-wave PAW DFT in VASP 6.6.1, with its usual datasets at 450 eV. rev-vdW-DF2 made the structures, from the proposals of the learned potential PET-MAD. RPBE, BEEF-vdW and r²SCAN+rVV10 are single points on those, with all lengths scaled to each one's own lattice. The face is an ideal one, in a small cell with no other defect, and energies are electronic unless they say otherwise. The slab is Ti42, 11.5 Å thick with its lowest 14 atoms held, in a cell of 0.51 nm² by 25 Å. Its k-mesh is 3×3 for structures and 5×5 for energies, which are extrapolated from a Gaussian smearing of 0.2 eV, and have a dipole correction. The slab's runs have no spin, and each state was tested for a magnet from one start in rev-vdW-DF2. Against rev-vdW-DF2's, lengths are +1.8% in RPBE, +0.7% in BEEF-vdW, +0.6% in r²SCAN+rVV10. The guest is counted from CH4 less 2 H2, in the gas, and the atom that it replaces from solid Ti.", "search": "One Ti atom was replaced in each of 3 of its planes. At each site, PET-MAD relaxed 32 starts up to 1.5 Å off the site, and DFT the lowest one or two that stayed within 2.4 Å of it and left the other atoms on theirs. Any structure in which whole planes of the film had slid was set aside, even if lower, since these values are for the unfaulted film. The guest may be lower between the atoms, on top of the face, or where a neighbour has filled the site, none of which is sought here, and nor is any barrier.", "known_errors": ["Our check against measurements, mostly quoted ones, had only lone atoms in pure metals, with no halogen and only two on a lattice site. It added the interstitials' zero-point energies. For the deepest H's energy against the enthalpy of solution in the bulk, in 14 cases (H), rev-vdW-DF2 was off by a mean 0.11 eV (24% of their mean size), and by 21% in the changes between them, which met our mark. The first figure is 42% in RPBE, 52% in BEEF-vdW and 23% in r²SCAN+rVV10. For the face's state against the deepest, beside the enthalpy of segregation, in 15 cases (C, S, Si and H), rev-vdW-DF2 was off by a mean 0.29 eV (23% of their mean size), and by 56% in the changes between them, which missed our mark. The first figure is 25% in RPBE, 25% in BEEF-vdW and 30% in r²SCAN+rVV10. Those on a lattice site were off by 0.70 eV (50%) and 0.75 eV (79%), against measurements that we had marked beforehand as weak.", "In random samples, the differences between a case's states and tops moved by a mean 0.01 eV (1% of their mean size) and at most 0.10 eV, in 174 cases, with two more k-points each way in rev-vdW-DF2. Lone atoms' formation energies then moved by a mean 0.01 eV (1% of their mean size) and at most 0.14 eV, in 171 cases. The Bader charges' grid wasn't tested.", "Our DFT code, a second code with its own datasets, differed on the energies between states and tops by a mean 0.02 eV (1% of their mean size) and at most 0.14 eV, in 122 cases, and in r²SCAN+rVV10 by a mean 0.02 eV (1% of their mean size) and at most 0.15 eV, in 122 cases. It didn't repeat the formation energies.", "On lattice sites, a larger slab moved those differences in rev-vdW-DF2 by a mean 0.11 eV (13% of their mean size) and at most 0.53 eV, in 18 cases, and the formation energies by a mean 0.09 eV (5% of their mean size) and at most 0.59 eV, in 20 cases.", "Between the atoms, a larger slab moved those differences in rev-vdW-DF2 by a mean 0.08 eV (4% of their mean size) and at most 0.37 eV, in 9 cases, and the formation energies by a mean 0.05 eV (4% of their mean size) and at most 0.20 eV, in 9 cases.", "With three times the starts, on the same potential, 1 of 119 states and 1 of 15 tops were new or over 0.05 eV lower."], "sites": [{"site_under_the_outermost_atoms_Å": 0.0, "the_guest_lies": "beside or over the vacancy, rather than in it", "formation_energy_eV": {"rev-vdW-DF2": 0.77, "RPBE": 1.11, "BEEF-vdW": 0.88, "r²SCAN+rVV10": 0.74, "range": "0.37 eV, 42% of their mean size", "signs": "agree"}, "energy_over_that_at_4.5_Å_eV": {"rev-vdW-DF2": -1.45, "RPBE": -1.46, "BEEF-vdW": -1.59, "r²SCAN+rVV10": -1.76, "range": "0.31 eV, 20% of their mean size", "signs": "agree"}, "in_rev-vdW-DF2": {"move_off_the_site_Å": 1.79, "height_over_the_clean_face's_outermost_atoms_Å": -0.85, "nearest_neighbours_Å": {"Ti": [2.04, 2.04, 2.07, 2.08, 2.21]}, "bader_charge_e": -1.81, "largest_move_of_a_film_atom_Å": 0.27, "it_and_its_neighbours_Å": "C 0.00 0.00 -0.85; Ti -0.75 1.55 0.23; Ti -1.35 -1.22 0.09; Ti 1.00 1.30 -2.11; Ti 0.46 -1.58 -2.12; Ti -1.74 0.35 -2.17"}}, {"site_under_the_outermost_atoms_Å": 2.2, "the_guest_lies": "in the site", "formation_energy_eV": {"rev-vdW-DF2": 1.58, "RPBE": 2.39, "BEEF-vdW": 2.01, "r²SCAN+rVV10": 1.96, "range": "0.81 eV, 41% of their mean size", "signs": "agree"}, "energy_over_that_at_4.5_Å_eV": {"rev-vdW-DF2": -0.64, "RPBE": -0.18, "BEEF-vdW": -0.46, "r²SCAN+rVV10": -0.53, "range": "0.46 eV, 102% of their mean size", "signs": "agree"}, "in_rev-vdW-DF2": {"move_off_the_site_Å": 0.54, "height_over_the_clean_face's_outermost_atoms_Å": -2.39, "nearest_neighbours_Å": {"Ti": [2.16, 2.21, 2.24, 2.26, 2.38, 2.46, 2.47, 2.58]}, "bader_charge_e": -1.87, "largest_move_of_a_film_atom_Å": 0.98, "it_and_its_neighbours_Å": "C 0.00 0.00 -2.39; Ti -1.81 -1.17 -2.29; Ti -1.30 1.79 -2.28; Ti 1.39 1.00 -0.95; Ti 0.84 -1.53 -0.95; Ti 0.87 -1.55 -3.97; Ti 1.53 0.96 -4.07; Ti -1.16 0.25 -4.55; Ti -0.97 0.13 0.00"}}, {"site_under_the_outermost_atoms_Å": 4.5, "the_guest_lies": "beside or over the vacancy, rather than in it", "formation_energy_eV": {"rev-vdW-DF2": 2.23, "RPBE": 2.57, "BEEF-vdW": 2.47, "r²SCAN+rVV10": 2.5, "range": "0.34 eV, 14% of their mean size", "signs": "agree"}, "in_rev-vdW-DF2": {"move_off_the_site_Å": 1.94, "height_over_the_clean_face's_outermost_atoms_Å": -5.6, "nearest_neighbours_Å": {"Ti": [2.05, 2.05, 2.07, 2.07, 2.16]}, "bader_charge_e": -1.8, "largest_move_of_a_film_atom_Å": 0.14, "it_and_its_neighbours_Å": "C 0.00 0.00 -5.60; Ti -1.61 0.36 -6.82; Ti 0.58 -1.57 -6.79; Ti -0.37 1.70 -4.49; Ti 1.73 -0.20 -4.47; Ti 1.17 1.34 -6.83"}}], "doubts": ["Some of these results are doubtful; see the notes after them."], "notes_on_the_results": {"doubts": ["The clean slab is 0.02 eV lower with spin in rev-vdW-DF2, with a moment of 5.1 μB. Every method's energy includes that gain, and the structure wasn't relaxed with it.", "The state at 2.2 Å has a whole plane of the film shifted sideways by 0.4 Å, so its energy may depend on the slab's size.", "The state at 2.2 Å isn't the lowest that was found. A structure with one of the film's atoms moved by over 1.5 Å lies 1.60 eV lower, in rev-vdW-DF2 on the structures' mesh, and such structures weren't sought for themselves.", "The state at 4.5 Å isn't the lowest that was found. A structure with one of the film's atoms moved by over 1.5 Å lies 2.09 eV lower, in rev-vdW-DF2 on the structures' mesh, and such structures weren't sought for themselves."]}, "run_times": ["rev-vdW-DF2 single points on a crystal at several volumes in VASP (2 atoms): 539 s on 16 vCPUs (AMD EPYC).", "RPBE single points on a crystal at several volumes in VASP (2 atoms): 63 s on 16 vCPUs (AMD EPYC).", "BEEF-vdW single points on a crystal at several volumes in VASP (2 atoms): 542 s on 16 vCPUs (AMD EPYC).", "r²SCAN+rVV10 single points on a crystal at several volumes in VASP (2 atoms): 160 s on 16 vCPUs (AMD EPYC).", "a search with the learned potential PET-MAD, 4 runs (42 atoms): 29 to 100 s each on 16 vCPUs (AMD EPYC, Intel Xeon).", "rev-vdW-DF2 relaxation of a slab in VASP, with the learned potential PET-MAD choosing the steps, 9 runs (42 atoms): 1,134 to 3,142 s each on 16 vCPUs (AMD EPYC, Intel Xeon).", "rev-vdW-DF2 single point on a slab in VASP, with Bader's charges by critic2, 5 runs (42 atoms): 1,114 to 3,262 s each on 16 vCPUs (AMD EPYC).", "RPBE, BEEF-vdW and r²SCAN+rVV10 single points on a slab in VASP, 4 runs (42 atoms): 4,437 to 7,223 s each on 16 vCPUs (AMD EPYC, Intel Xeon).", "rev-vdW-DF2 test for spin in VASP, 4 runs (42 atoms): 9,719 to 11,527 s each on 16 vCPUs (AMD EPYC, Intel Xeon).", "rev-vdW-DF2 relaxation of a slab in VASP, with the learned potential PET-MAD choosing the steps (42 atoms): 1,486 s on 32 vCPUs (AMD EPYC).", "rev-vdW-DF2 relaxation of a molecule, and its single points in four functionals, in VASP, 2 runs (2 to 5 atoms): 132 to 153 s each on 16 vCPUs (AMD EPYC)."]}